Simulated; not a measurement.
{"formula": "Ba2Cu2F7", "space_group": "P-1", "property": "relaxed structure and formation energy", "method": {"name": "r²SCAN+U (U = 3 eV on Cu)", "program": "dft", "known_error": "On oxides, oxysalts and halides of mono- and divalent Cu in our tests, each left out of the fit of its elements' energies, it missed measured formation enthalpies by 0.02 eV per atom on average. Its competing phases and elements may have used any of our builds. Put on one zero, their energies agreed within 0.13 meV per atom in nine of ten, but about one magnetic run in fifty ended in another state."}, "notes": ["A learned potential took the relaxation's first steps, and DFT finished it. No distortion of lower symmetry was looked for, except any that an order of spins or orbitals brings, so the crystal may be unstable against one.", "The hull is built from a list of measured and predicted phases of these elements, in the same method. Most of those were relaxed by a learned potential and then loosely by DFT, which in a few left the potential's cell as it was.", "The energies of the metals with a U, and of O₂, F₂ and Cl₂, each have a shift that is fitted to measured formation enthalpies.", "A label such as F1 counts that element's sites, in the structure's order.", "The formation energy is relative to bcc Ba, Cu's fitted energy and F₂'s fitted energy.", "Our list of phases has no other structure of this formula, so none was compared.", "In our tests on five chlorides and bromides, the gap in r²SCAN with a U was up to 1.5 eV too narrow. We have tested no fluoride, whose gap may be several eV too narrow.", "r²SCAN+U can choose the wrong magnetic order, or give one to a crystal that really has none."], "caution": "Some of these results are doubtful; see the notes after them.", "structure": {"cell": {"a": 5.041, "b": 6.134, "c": 6.679, "alpha": 66.56, "beta": 82.41, "gamma": 82.71}, "sites": [["Ba", "2i", 0.25, 0.6139, 0.2327], ["Cu", "2i", 0.2272, 0.9975, 0.6469], ["F", "1a", 0, 0, 0], ["F", "2i", 0.0542, 0.7777, 0.5577], ["F", "2i", 0.3248, 0.3006, 0.6439], ["F", "2i", 0.4809, 0.7547, 0.828]], "relaxed_in": "r²SCAN+U (U = 3 eV on Cu)", "before_relaxation": {"source": "a calculated one from the Alexandria database", "space_group": "P-1", "cell": {"a": 5.217, "b": 6.123, "c": 6.79, "alpha": 66.95, "beta": 83.35, "gamma": 82.76}, "sites": [["Ba", "2i", 0.2517, 0.616, 0.2333], ["Cu", "2i", 0.2318, 0.9928, 0.6433], ["F", "1a", 0, 0, 0], ["F", "2i", 0.0461, 0.7741, 0.5609], ["F", "2i", 0.3366, 0.2934, 0.6409], ["F", "2i", 0.469, 0.7455, 0.8335]]}}, "values": {"formation_energy_eV_per_atom": -2.942, "energy_above_hull_meV_per_atom": 147, "band_gap_eV": 0.25, "gap_is_direct": true, "least_direct_gap_eV": 0.25, "density_g_per_cm3": 4.74, "volume_Å3_per_atom": 17.01, "magnetic_order": "ferromagnetic", "kind_of_order_is_decided_in_this_method": false, "net_moment_μB_per_formula_unit": 1.0, "dimensions_of_bonding": 3, "is_polar": false, "nearest_neighbours_Å": {"Cu–F": 1.95, "Ba–F": 2.54}, "neighbours": {"Ba": "8 F at 2.54 to 2.95 Å", "Cu": "5 F (4 at 1.95 to 2.07 and 1 at 2.49 Å) [distorted CuF₅ square pyramid]", "F1": "2 Cu at 2.49 Å and 2 Ba at 2.54 Å", "F2": "2 Cu at 2.00 and 2.07 Å (103° apart) and 2 Ba at 2.76 and 2.79 Å", "F3": "1 Cu at 1.97 Å and 3 Ba (1 at 2.58, 1 at 2.70 and 1 at 2.95 Å)", "F4": "1 Cu at 1.95 Å and 2 Ba at 2.63 and 2.64 Å"}, "shortest_distances_of_other_pairs_Å": {"Cu–Cu": 3.16, "Ba–Cu": 3.42, "Ba–Ba": 3.95}, "lowest_mixture_of_other_formulas": [{"formula": "BaCuF4", "space_group": "Cmc2_1", "share_of_atoms": 0.545, "formation_energy_eV_per_atom": -3.07, "structure_is_from": "the Materials Project"}, {"formula": "Ba2CuF6", "space_group": "Cmce", "share_of_atoms": 0.409, "formation_energy_eV_per_atom": -3.458, "structure_is_from": "the Materials Project"}, {"formula": "Cu", "share_of_atoms": 0.045}], "energy_above_that_mixture_meV_per_atom": 147}, "notes_on_the_results": {"notes": ["Another state ties with parallel spins, which are shown by convention.", "The lowest orders that were compared lie within 1 meV per magnetic atom of each other, so in this method the crystal would order only below about 10 K, if at all, unless other pairs of spins couple more strongly.", "Through its 8 F, Ba shares faces with 1 Ba and 1 Cu, edges with 2 Ba and 2 Cu, and corners with 3 Ba and 4 Cu. Through its 5 F, Cu shares a face with 1 Ba, edges with 2 Ba and 1 Cu, and corners with 4 Ba and 1 Cu (Cu–F–Cu 180°).", "The lowest calculated mixture of competing phases rests on the fitted energy of Cu, with which that metal's compounds are usually off by 0.1 eV for each of its atoms, and seldom by over 0.3. Alloys and other metal-rich compounds of Cu are left out in r²SCAN+U, and one of them might lower the mixture.", "The magnetic order is undecided, since the lowest states are too close to rank with confidence.", "Occupations of the d shells' natural orbitals, out of 1 for each spin, with U = 3 eV on Cu: Cu, majority 1.00 × 3, 0.99, 0.98 and minority 1.00 × 3, 0.98, 0.60.", "The electrons with a U may settle in several states, and this is the lowest that a search found in this cell.", "The band gap is direct, at a point near k = (0.2, 0.55, 0.28). Both edges of the gap belong to the minority spin. The valence bands are as high at the zone-boundary point k = (0.5, 0.5, 0), to within 0.01 eV. The conduction bands are as low at the zone-boundary point k = (0, 0.5, 0.5), to within 0.01 eV. Here k is in the reciprocal axes of the conventional cell."]}, "run_times": {"relaxation_and_ground_state": ["The learned potential PET-MAD, first guess at the structure, which DFT may not use (11 atoms): 10 s on 4 vCPUs (AMD EPYC).", "r²SCAN+U single point, 5 runs (11 atoms): from 10 s (36 k-points, spin-polarised, light settings) to 18 s (60 k-points, spin-polarised) on 4 vCPUs (AMD EPYC), summing to 70 s.", "r²SCAN+U single point, 26 runs (spin-polarised): from 7 s (11 atoms, 112 k-points, light settings) to 27 s (11 atoms, 288 k-points) on 16 vCPUs, summing to 5.6 min.", "r²SCAN+U search for the lowest filling of the orbitals, 2 runs (11 atoms, 18 k-points, spin-polarised, light settings): 10 to 46 s each on 4 vCPUs (AMD EPYC).", "r²SCAN+U relaxation (11 atoms, 100 k-points, spin-polarised, 7 steps): 23 s on 16 vCPUs (AMD EPYC).", "r²SCAN+U single point with band energies, 2 runs (11 atoms, 240 k-points, spin-polarised): 19 s (bands at 64 k-points) and 28 s (bands at 357 k-points) on 16 vCPUs (AMD EPYC).", "Together these used 2.0 vCPU-hours."]}}